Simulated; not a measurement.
{"formula": "Hf3NbN", "space_group": "Pm-3m", "property": "orbital make-up of the electronic states", "method": {"name": "r²SCAN, with Löwdin's projections of the states", "program": "our DFT code", "known_error": "In our tests on 61 crystals, our DFT code and VASP agreed within 0.05 eV on a centre and 1 point on a share nine times in ten, but another choice of orbitals often changes a share by 10 to 60% of itself, and typically moves a centre by 0.1 eV, or by 0.3 for an early metal's d and 0.7 for a metal's p."}, "notes": ["Our DFT code projects the states on free atoms' orbitals, made orthogonal by Löwdin's method, and our own script averages over energy, so counts and shares are approximate.", "A shell's centre is the mean energy of the middle 80% of its filled states, over all its element's atoms, and its marks are the means around their 10% and 90% points. Its count includes its share of the bonds, so a formally empty shell has one too.", "What a shell has below the lowest energy that is counted, as in the 2s bands of N, O and F, is left out, so its count can be short.", "Energies are from the Fermi level, and states are counted down to −12 eV. A shell may have gaps between its marks, so its centre is a mean and needn't be a level. Weight in a distant band can pull a mark far out, and the centre too.", "Densities of states are of both spins, and are converged to about 5%, except beside narrow peaks and in dips. Those at the Fermi level are averaged over about 0.1 eV, so beside a steep edge they take in its tail.", "The rest of the states lies in shells that aren't named, such as most elements' outer s, or in no orbital, as between the atoms. Most metals' empty p shells aren't projected on, so their neighbours' counts and shares take in part of that weight.", "These states are calculated without spin–orbit coupling, which would split Hf 5d."], "structure": {"cell": {"a": 4.446}, "sites": [["Hf", "3c", 0, 0.5, 0.5], ["Nb", "1a", 0, 0, 0], ["N", "1b", 0.5, 0.5, 0.5]], "relaxed_in": "r²SCAN", "starting_structure": "a calculated one from the Alexandria database"}, "values": {"filled_shells": {"Hf 5d": {"electrons_per_atom": 2.8, "centre_eV": -2.07, "lower_mark_eV": -5.4, "upper_mark_eV": -0.5}, "Nb 4d": {"electrons_per_atom": 4.3, "centre_eV": -1.31, "lower_mark_eV": -2.7, "upper_mark_eV": -0.4}, "N 2p": {"electrons_per_atom": 4.1, "centre_eV": -5.11, "lower_mark_eV": -6.5, "upper_mark_eV": -2.9}}, "states_at_the_fermi_level_per_eV_per_atom": 0.51, "mean_states_per_eV_per_atom_in_ranges_from_the_fermi_level": {"−1.5 to 0 eV": 0.91, "−0.3 to 0 eV": 0.59, "0 to 0.3 eV": 0.48, "0 to 1.5 eV": 0.68}, "shares_at_the_fermi_level_percent": {"Hf 5d": 51, "Nb 4d": 30, "N 2p": 1, "the rest": 18}, "states_at_the_fermi_level_per_eV_per_atom_of_its_element": {"Hf 5d": 0.44, "Nb 4d": 0.77, "N 2p": 0.024}}, "ground_state": {"method": "r²SCAN", "program": "our DFT code", "energy_above_hull_meV_per_atom": 67, "magnetic_order": "none"}, "notes_on_the_results": {"notes": ["Within 1.5 eV of the Fermi level the density of states, per eV and atom and averaged over about 0.1 eV, is highest (1.34) at −0.80 eV. It stays above half of that from −2.18 to −0.28 eV, which reaches beyond those 1.5 eV. Within 1.5 eV of the Fermi level it is lowest (0.41) at +0.50 eV."]}, "run_times": {"this_property": ["Our DFT code, r²SCAN single point with density of states (5 atoms, 8×8×8 k-mesh, 15×15×15 k-mesh for the density of states): 15 s on 4 vCPUs (AMD EPYC)."]}}